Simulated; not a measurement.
{"formula": "Ga3AlP4", "space_group": "P-43m", "property": "barrier to an ion's migration", "of": {"ion": "P", "charge": -3, "mechanism": "vacancy", "path": "the easiest"}, "method": {"name": "r²SCAN in a supercell, on paths from nudged elastic bands in the learned potential PET-MAD", "program": "The DFT code, with UPET 0.3.1 and ASE 3.30 for the paths", "known_error": "Ions with a charge of over 2, whose supercells err more, weren't tested against measurements, but plain r²SCAN missed 15 measured barriers of other vacancies by 0.12 eV on average."}, "notes": ["Within one search, any second potential only recalculates the energies, with no atom moved, and its figures aren't given here.", "The remaining notes are on the crystal's structure and ground state.", "The gap in r²SCAN is typically 20 to 30% too narrow, by our tests."], "caution": "Some of these results are doubtful; see the notes after them.", "values": {"barrier_eV": null}, "structure": {"cell": {"a": 5.46}, "sites": [["Ga", "3c", 0, 0.5, 0.5], ["Al", "1a", 0, 0, 0], ["P", "4e", 0.25, 0.25, 0.25]], "relaxed_in": "r²SCAN", "starting_structure": "an ordered model of a disordered alloy, made by putting other elements into a structure from the Materials Project or the Crystallography Open Database and relaxing it with the learned potential PET-OMat"}, "ground_state": {"method": "r²SCAN", "program": "dft", "energy_above_hull_meV_per_atom": 3, "magnetic_order": "none"}, "notes_on_the_results": {"notes": ["No barrier is given, since with the charge of P as a simple ion, the vacancy's supercell has no gap left, so either that isn't its charge or the supercell is too small.", "The search ran in the learned potential PET-MAD, in a supercell of 64 atoms that repeats every 10.9 Å, with the crystal's lattice held. The vacancy is made by removing P³⁻, against a uniform background charge. A real vacancy may take a lower charge than that.", "Energies are counted from the vacancy's lowest form, and the potential's values, in the same supercell, are in brackets. Those come from structures that the potential relaxed and DFT didn't. The hop calculated in r²SCAN is one of 3.86 Å along ⟨110⟩, with its saddle at 0.73 eV (2.74).", "The potential's own energies, on structures that it relaxed and DFT didn't, give 2.74 eV in this supercell. Taken as they stand, DFT's give a path in all three directions at 0.73 eV. That figure fails a check, so it may be far off, and doesn't count as a value.", "The potential's own figures are also in doubt, since the top of a hop that may decide the barrier changes from 2.74 to 2.20 eV between supercells of 64 and 256 atoms."]}, "run_times": {"this_property": ["The learned potential PET-MAD, relaxations and nudged elastic bands for a vacancy's hops (63 atoms, at least 2 paths, minima and saddles relaxed again with 255 atoms): 5.2 min on 16 vCPUs (Intel Xeon).", "The learned potential PET-MAD, finite-difference Hessian to precondition DFT's steps, 2 runs (63 atoms): 37 to 38 s each on 4 vCPUs (Intel Xeon).", "r²SCAN single point, 12 runs (63 atoms, 1 k-point, charged cell): 19 to 23 s each on 4 vCPUs (AMD EPYC), summing to 4.2 min.", "Together these used 1.7 vCPU-hours."]}}